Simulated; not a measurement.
{"formula": "CsNO2", "space_group": "P3_121", "property": "Pockels effect", "method": {"name": "r²SCAN perturbation theory for χ⁽²⁾, the Raman tensors, the Born charges and the vibrations at Γ, in a clamped cell at 0 K and at low optical frequency", "program": "The DFT code, with our own scripts for combining those by Veithen, Gonze and Ghosez's formula", "known_error": "The error of these figures isn't known, since our tests against measurement counted no such run."}, "notes": ["A direction in square brackets is a lattice vector's.", "The remaining notes are on the crystal's structure and ground state.", "The gap in r²SCAN is typically 20 to 30% too narrow, by our tests."], "caution": "Some of these results are doubtful; see the notes after them.", "structure": {"cell": {"a": 5.934, "c": 7.889}, "sites": [["Cs", "3a", 0.303, 0, "1/3"], ["N", "3b", 0.3166, 0, "5/6"], ["O", "6c", 0.1087, 0.4847, 0.0524]], "relaxed_in": "r²SCAN", "starting_structure": "a calculated one from the Materials Project"}, "values": {"largest_r_pm_per_V": null, "largest_n3r_pm_per_V": null, "largest_n3r_over_the_permittivity_along_the_field_pm_per_V": null}, "ground_state": {"method": "r²SCAN", "program": "dft", "energy_above_hull_meV_per_atom": 0, "magnetic_order": "none"}, "notes_on_the_results": {"notes": ["This run failed a check, so its figures are only in these notes, as calculated, and aren't given as values. The polar vibrations' springs are so weak, above all that of the one at 45 cm⁻¹, that an error of 0.06 eV/Å² in the force constants could change the result by more than a quarter. That vibration's kinetic energy is 61% O and 29% Cs.", "The electrons' response keeps r²SCAN's own gap, which is about 2.8 eV on its k-mesh, though a mesh can miss the band edges. The cell is clamped, as above its acoustic resonances, so the part that a piezoelectric strain adds is left out.", "r in pm/V, with its electrons' and its ions' parts in brackets, and x along a and z along c: r₄₁ = −3.10 (0.00, −3.10), r₁₁ = −1.97 (−0.15, −1.82), and symmetry gives the rest.", "The largest coefficient for any polarisation of the light and direction of the field is 4.24 pm/V, for light polarised along [1 −1 −1] and a field along [110]. The clamped permittivity along that field is 6.11.", "Of that coefficient, taken as positive, the electrons give +0.09 pm/V and the ions +4.14. The ions' largest parts come from the vibrations at 45 cm⁻¹ (+4.27 pm/V, with its kinetic energy 61% on O and 29% on Cs) and 126 cm⁻¹ (−0.63 pm/V, with 56% on O and 36% on N). An assumed error of 0.06 eV/Å² in the force constants could change the largest r by about 1.77 pm/V.", "The electrons' refractive index n at low frequency is 1.537 for light polarised across c and 1.606 along it. A field E changes the refractive index n by −n³rE/2.", "The product n³r reaches 16.1 pm/V, for about the same light and field as r.", "The ratio of n³r to the clamped permittivity along the field reaches 2.64 pm/V, for about the same light and field as r."]}, "run_times": {"this_property": ["r²SCAN DFPT Raman tensors and χ⁽²⁾ with their ground state (12 atoms, 48 k-points, further k-points of its own for the field's response): 45 s on 16 vCPUs (Intel Xeon).", "r²SCAN DFPT Γ-point phonons, permittivity and Born charges with their ground state (12 atoms, 100 k-points, further k-points of its own for the field's response): 17 s on 16 vCPUs (AMD EPYC).", "Together these used 17 vCPU-minutes."]}}